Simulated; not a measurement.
{"formula": "CsTl4Br5", "space_group": "Immm", "property": "orbital make-up of the electronic states", "method": {"name": "r²SCAN+rVV10, with Löwdin's projections of the states", "program": "our DFT code", "known_error": "In our tests on 61 crystals, our DFT code and VASP agreed within 0.05 eV on a centre and 1 point on a share nine times in ten, but another choice of orbitals often changes a share by 10 to 60% of itself, and typically moves a centre by 0.1 eV, or by 0.3 for an early metal's d and 0.7 for a metal's p."}, "notes": ["Our DFT code projects the states on free atoms' orbitals, made orthogonal by Löwdin's method, and our own script averages over energy, so counts and shares are approximate.", "A shell's centre is the mean energy of the middle 80% of its filled states, over all its element's atoms, and its marks are the means around their 10% and 90% points. Its count includes its share of the bonds, so a formally empty shell has one too.", "Energies are from the valence-band top, and states are counted down to −17 eV. A shell may have gaps between its marks, so its centre is a mean and needn't be a level. Weight in a distant band can pull a mark far out, and the centre too.", "The shares of the highest filled and the lowest empty state are means over any states that are degenerate with them. Those within 0.3 eV can differ, since a flatter band nearby can outweigh that state.", "The rest of the states lies in shells that aren't named, such as most elements' outer s, or in no orbital, as between the atoms. Most metals' empty p shells aren't projected on, so their neighbours' counts and shares take in part of that weight.", "The empty d shell of Cs isn't projected on, so the other atoms' shares take in part of that weight.", "These states are calculated without spin–orbit coupling, which would split Br 4p, Cs 5p and Tl 6p.", "The remaining notes are on the crystal's structure and ground state.", "Without spin–orbit coupling, the gap in r²SCAN+rVV10 of a halide of Tl or Pb is typically about 10% too narrow.", "With spin–orbit coupling a gap in r²SCAN+rVV10 is usually too narrow, so it needn't be nearer the real one than the gap without."], "values": {"filled_shells": {"Cs 5p": {"electrons_per_atom": 6.0, "centre_eV": -7.37, "lower_mark_eV": -7.5, "upper_mark_eV": -7.0}, "Tl 6s": {"electrons_per_atom": 2.0, "centre_eV": -3.79, "lower_mark_eV": -4.9, "upper_mark_eV": -0.6}, "Tl 6p": {"electrons_per_atom": 0.8, "centre_eV": null, "lower_mark_eV": null, "upper_mark_eV": -1.4}, "Br 4p": {"electrons_per_atom": 5.4, "centre_eV": -1.75, "lower_mark_eV": -3.3, "upper_mark_eV": -0.7}}, "shares_within_0.3_eV_of_the_valence_band_top_percent": {"Br 4p": 65, "Tl 6s": 32, "Tl 6p": 2, "the rest": 1}, "shares_within_0.3_eV_of_the_conduction_band_bottom_percent": {"Tl 6p": 82, "Br 4p": 3, "Tl 6s": 1, "the rest": 14}, "shares_of_the_highest_filled_state_percent": {"Br 4p": 65, "Tl 6s": 34, "the rest": 1}, "shares_of_the_lowest_empty_state_percent": {"Tl 6p": 82, "Br 4p": 2, "the rest": 16}}, "structure": {"cell": {"a": 4.734, "b": 6.741, "c": 23.806}, "sites": [["Cs", "2a", 0, 0, 0], ["Tl", "4i", 0, 0, 0.206], ["Tl", "4i", 0, 0, 0.3989], ["Br", "2d", 0.5, 0, 0.5], ["Br", "4j", 0.5, 0, 0.1115], ["Br", "4j", 0.5, 0, 0.3045]], "relaxed_in": "r²SCAN+rVV10", "starting_structure": "a calculated one from the Alexandria database"}, "ground_state": {"method": "r²SCAN+rVV10", "program": "our DFT code", "energy_above_hull_meV_per_atom": 44, "magnetic_order": "none"}, "notes_on_the_results": {"notes": ["Part of Tl 6p lies far down, among the s bands, which pull its lower mark down to −14.1 eV, and can pull its centre too, which comes out at −3.84 eV, so neither is given as a value.", "The highest energy at which Cs 5p holds most of the states is −7.18 eV, and the next band begins 2.05 eV above that."]}, "run_times": {"this_property": ["Our DFT code, r²SCAN+rVV10 single point with density of states (10 atoms, 6×6×6 k-mesh, 12×12×12 k-mesh for the density of states): 1.9 min on 16 vCPUs (Intel Xeon)."]}}